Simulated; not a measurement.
{"formula": "La3Al2Sn4", "space_group": "C2/m", "property": "relaxed structure and formation energy", "method": {"name": "r²SCAN", "program": "dft", "known_error": "On alloys and other crystals with few anions or none in our tests, it missed measured formation enthalpies by 0.05 eV per atom and volumes by 1.5% on average. Its competing phases and elements may have used any of our builds. Put on one zero, their energies agreed within 0.13 meV per atom in nine of ten, but about one magnetic run in fifty ended in another state."}, "notes": ["A learned potential took the relaxation's first steps, and DFT finished it. No distortion of lower symmetry was looked for, except any that an order of spins or orbitals brings, so the crystal may be unstable against one.", "The values with spin–orbit coupling rest on a further run, with no atom moved. All the others leave it out.", "The hull is built from a list of measured and predicted phases of these elements, in the same method. Most of those were relaxed by a learned potential and then loosely by DFT, which in a few left the potential's cell as it was.", "The states at the Fermi level are averaged over about 0.1 eV.", "A label such as La1 counts that element's sites, in the structure's order.", "The formation energy is relative to double hcp La, fcc Al and grey Sn.", "Our list of phases has no other structure of this formula, so none was compared.", "r²SCAN puts grey tin, the reference for Sn, about 0.1 eV per atom too far below white tin, the metal (against the real difference in Mehl et al., arXiv:2010.07168). So a metal's formation energy can be about 0.1 eV too high for each Sn atom, as our fit to measured intermetallics also finds, with a wide scatter. That changes its energy above the hull only where elemental Sn is a competing phase."], "structure": {"cell": {"a": 12.235, "b": 4.598, "c": 9.241, "beta": 100.7}, "sites": [["La", "2a", 0, 0, 0], ["La", "4i", 0.331, 0, 0.334], ["Al", "4i", 0.3571, 0, 0.6874], ["Sn", "4i", 0.0375, 0, 0.3597], ["Sn", "4i", 0.3076, 0, 0.9597]], "relaxed_in": "r²SCAN", "before_relaxation": {"source": "a calculated one from the Alexandria database", "space_group": "C2/m", "cell": {"a": 12.019, "b": 4.686, "c": 9.246, "beta": 103.79}, "sites": [["La", "2a", 0, 0, 0], ["La", "4i", 0.3335, 0, 0.3326], ["Al", "4i", 0.3586, 0, 0.6881], ["Sn", "4i", 0.0429, 0, 0.3642], ["Sn", "4i", 0.3043, 0, 0.9552]]}}, "values": {"formation_energy_eV_per_atom": -0.634, "energy_above_hull_meV_per_atom": 66, "cohesive_energy_eV_per_atom": 4.19, "band_gap_eV": 0.0, "states_at_fermi_level_per_eV_per_atom": 0.52, "unenhanced_sommerfeld_coefficient_mJ_per_K2_per_mol_of_atoms": 1.22, "density_g_per_cm3": 6.15, "volume_Å3_per_atom": 28.38, "magnetic_order": "none", "formation_energy_with_spin_orbit_eV_per_atom": -0.636, "band_gap_with_spin_orbit_eV": 0.0, "states_at_fermi_level_with_spin_orbit_per_eV_per_atom": 0.52, "dimensions_of_bonding": 3, "is_polar": false, "nearest_neighbours_Å": {"Al–Sn": 2.69, "La–Al": 3.22, "La–Sn": 3.26}, "neighbours": {"La1": "8 Sn (4 at 3.26, 2 at 3.27 and 2 at 3.85 Å) and 4 Al at 3.85 Å", "La2": "4 Al (1 at 3.22, 2 at 3.23 and 1 at 3.86 Å) and 8 Sn at 3.39 to 3.77 Å", "Al": "3 Sn (1 at 2.69 and 2 at 2.71 Å) and 6 La (3 at 3.22 to 3.23 and 3 at 3.85 to 3.86 Å)", "Sn1": "2 Al at 2.71 Å, 1 Sn at 2.91 Å and 6 La at 3.27 to 3.77 Å", "Sn2": "1 Al at 2.69 Å, 2 Sn at 2.87 Å and 6 La at 3.26 to 3.85 Å"}, "lowest_mixture_of_other_formulas": [{"formula": "LaAlSn", "space_group": "I4_1md", "share_of_atoms": 0.667, "formation_energy_eV_per_atom": -0.687, "structure_is_by_analogy": true}, {"formula": "La3Sn5", "space_group": "Fdd2", "share_of_atoms": 0.178, "formation_energy_eV_per_atom": -0.801, "structure_is_by_analogy": true}, {"formula": "La2Sn5", "space_group": "Cmmm", "share_of_atoms": 0.156, "formation_energy_eV_per_atom": -0.641, "structure_is_from": "the Materials Project"}], "energy_above_that_mixture_meV_per_atom": 66}, "notes_on_the_results": {"notes": ["No lower state came from starting with parallel or opposed spins."]}, "run_times": {"relaxation_and_ground_state": ["The learned potential PET-MAD, first guess at the structure, which DFT may not use (9 atoms): 15 s on 4 vCPUs (AMD EPYC).", "r²SCAN single point, 4 runs (9 atoms): from 15 s (162 k-points, light settings) to 30 s (50 k-points, spin-polarised) on 4 vCPUs (Intel Xeon), summing to 99 s.", "r²SCAN single point, 9 runs: from 9 s (9 atoms, 162 k-points, spin-polarised, light settings) to 24 s (18 atoms, 96 k-points, spin-polarised, light settings) on 16 vCPUs (Intel Xeon), summing to 2.2 min.", "r²SCAN relaxation (9 atoms, 162 k-points, 6 steps): 18 s on 16 vCPUs (Intel Xeon).", "r²SCAN single point with band energies (9 atoms, 200 k-points, bands at 234 k-points): 16 s on 16 vCPUs (Intel Xeon).", "r²SCAN single point with density of states (9 atoms, 100 k-points, 800-point k-mesh for the density of states): 12 s on 16 vCPUs (Intel Xeon).", "r²SCAN+SOC single point with density of states (9 atoms, 100 k-points, 800-point k-mesh for the density of states): 55 s on 16 vCPUs (Intel Xeon).", "Together these used 71 vCPU-minutes."]}}